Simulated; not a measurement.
{"formula": "Ba7Cu3", "space_group": "P6_3mc", "property": "electric field gradients and quadrupole couplings", "method": {"name": "r²SCAN", "program": "dft", "known_error": "In our tests on 74 crystals, none a known magnet or with a U, 83 quadrupole couplings lay typically 10% from the measured ones, but small ones can be far off, and in four salts with nearly degenerate d orbitals Fe's Mössbauer splittings were mostly 1.6 to 3 times too large."}, "notes": ["The gradients are for atoms at rest. Vzz is the tensor's principal value of largest size. A coupling is the size of eQVzz/h, for the isotope's tabulated quadrupole moment Q (Stone, IAEA, INDC(NDS)-0833, 2021). A site's number counts its element's sites in the structure's order."], "caution": "Some of these results are doubtful; see the notes after them.", "structure": {"cell": {"a": 11.575, "c": 7.642}, "sites": [["Ba", "2b", "1/3", "2/3", 0], ["Ba", "6c", 0.1242, 0.8758, 0.2052], ["Ba", "6c", 0.4581, 0.5419, 0.5493], ["Cu", "6c", 0.189, 0.811, 0.8024]], "relaxed_in": "r²SCAN", "starting_structure": "a guess, made by putting other elements into a known structure and scaling its cell"}, "values": {"sites": {"Ba1": {"Vzz_1e21_V_per_m2": -2.97, "asymmetry": 0.18, "isotope": "137Ba", "quadrupole_coupling_size_MHz": 16.9, "highest_NQR_line_MHz": 8.51}, "Ba2": {"Vzz_1e21_V_per_m2": 5.88, "asymmetry": 0.31, "isotope": "137Ba", "quadrupole_coupling_size_MHz": 33.6, "highest_NQR_line_MHz": 17.0}, "Ba3": {"Vzz_1e21_V_per_m2": 5.94, "asymmetry": 0.61, "isotope": "137Ba", "quadrupole_coupling_size_MHz": 33.9, "highest_NQR_line_MHz": 18.0}, "Cu": {"Vzz_1e21_V_per_m2": 3.18, "asymmetry": 0.49, "isotope": "63Cu", "quadrupole_coupling_size_MHz": 16.9, "highest_NQR_line_MHz": 8.78}}}, "ground_state": {"method": "r²SCAN", "program": "dft", "energy_above_hull_meV_per_atom": 75, "magnetic_order": "ferrimagnetic", "kind_of_order_is_decided_in_this_method": false}, "notes_on_the_results": {"notes": ["By Löwdin's projections, Cu's d orbitals hold 9.79 electrons, and dxy + dx²−y² − (dxz + dyz)/2 − dz² is +0.01, with z along the axis of Vzz. These counts move charge from anions to cations, so they compare only between sites with like neighbours, and to about 0.03 electron. A positive imbalance makes Vzz more positive, but uneven p orbitals, which aren't counted, often outweigh it.", "At Ba1, Ba2 and Ba3, a coarser mesh of k-points may change the gradient by up to a quarter, or by 0.04 × 10²¹ V/m² where it is small.", "The gradients are those of the magnetic state, whose order, uneven filling of the orbitals or slight distortion can give a site a gradient or an asymmetry that the structure's symmetry forbids. Where it makes a site's atoms differ, the largest is given. Vzz runs from +2.53 to +3.18 at Cu, from −2.97 to −2.17 at Ba1, from +5.28 to +5.88 at Ba2 and from −5.11 to +5.94 at Ba3. An NQR line leaves out the hyperfine field of that order, which would split it.", "The remaining notes are on the crystal's structure and ground state.", "The magnetic order is undecided, since a rougher run with opposed spins, which are slight within the atomic spheres, ended near or below parallel spins and wasn't followed up. DFT often gives a metal weak moments that the real one lacks, so this one's may not be real.", "In its magnetic order, a distortion strains the crystal by up to 0.4% and shifts atoms by up to 0.08 Å, which is averaged out in the structure that is given."]}, "run_times": {"this_property": ["r²SCAN single point with electric field gradients, with its SCF unconverged, 4 runs (20 atoms, spin-polarised): from 12 min (120 k-points) to 44 min (243 k-points) on 16 vCPUs (AMD EPYC), summing to 1.8 h.", "r²SCAN single point with electric field gradients, 2 runs (20 atoms, spin-polarised): 11 min (120 k-points) and 32 min (243 k-points) on 32 vCPUs.", "r²SCAN single point, with its SCF unconverged (20 atoms, 175 k-points, spin-polarised): 27 min on 16 vCPUs (Intel Xeon).", "r²SCAN single point (20 atoms, 175 k-points, spin-polarised): 30 min on 32 vCPUs (Intel Xeon).", "Together these used 76 vCPU-hours."]}}